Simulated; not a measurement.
{"formula": "TlZn2F5", "space_group": "Cmcm", "property": "refractive index and optical absorption", "method": {"name": "r²SCAN by independent particles, moved to HSE06's gap, without excitons, local fields, phonons or spin–orbit coupling", "program": "dft", "known_error": "In our tests on 54 crystals with direct gaps over 1.2 eV, it missed the refractive index measured below the gap by 3% on average, while Abbe numbers were about a quarter too high, and absorption near the edge was often only half the measured."}, "notes": ["If p, d or f levels of Tl form a band edge, spin–orbit coupling mixes them, which can brighten a weak or forbidden transition, though not one that parity forbids, and can shrink the spread between polarisations.", "The onsets rest on HSE06's gap, which is too narrow in such halides, and leave out excitons, which lower a real edge and so take back part of that error. In our tests on five, that gap lay from 1.5 eV under the measured edge of absorption to 0.3 above it.", "In our tests on five halides of Tl or Pb, HSE06's gap with the coupling was 0.4 to 1.0 eV narrower than the measured one.", "Coordinates of k are in the reciprocal axes of the conventional cell.", "The remaining notes are on the crystal's structure and ground state.", "Without spin–orbit coupling, the gap in r²SCAN of a halide of Tl or Pb is typically about 10% too narrow."], "caution": "Some of these results are doubtful; see the notes after them.", "values": {"refractive_index_at_long_wavelengths": 1.7, "electronic_permittivity": 2.88, "refractive_index_at_589_nm": 1.73, "refractive_index_at_589_nm_by_polarisation": {"along a": 1.71, "along b": 1.73, "along c": 1.73}, "birefringence_at_long_wavelengths": 0.014, "birefringence_at_589_nm": 0.019, "abbe_number": 34, "onset_of_direct_absorption_at_1_per_μm_eV": 5.3, "onset_above_band_gap_eV": 0.76, "onset_of_direct_absorption_at_10_per_μm_eV": 5.38, "direct_absorption_at_589_nm_per_μm": 0, "efficiency_of_an_ideal_solar_cell_0.5_μm_thick_by_direct_absorption_percent": 0.0}, "structure": {"cell": {"a": 4.244, "b": 10.046, "c": 10.553}, "sites": [["Tl", "4c", 0, 0.0457, 0.25], ["Zn", "8f", 0, 0.3539, 0.0608], ["F", "4c", 0, 0.3122, 0.25], ["F", "8f", 0, 0.1768, 0.533], ["F", "8f", 0, 0.4508, 0.6057]], "relaxed_in": "r²SCAN", "starting_structure": "a calculated one from the Alexandria database"}, "ground_state": {"method": "r²SCAN", "program": "dft", "energy_above_hull_meV_per_atom": 70, "magnetic_order": "none"}, "notes_on_the_results": {"notes": ["Every transition is moved up by 0.85 eV, which makes the least direct gap 4.94 eV, as in HSE06. The band gap in HSE06 is 4.54 eV, and without phonons nothing is absorbed between the two.", "The transition across r²SCAN's least direct gap, at the zone-boundary point k = (0, 1, 0), is forbidden or nearly so: its Kane energy 2|p|²/m is under 0.01 eV. The first transition at that point whose mean Kane energy is 1 eV or more lies 0.38 eV higher.", "Direct absorption that is under 1 per μm, but can still matter in a thick piece, begins at the least direct gap of 4.94 eV.", "Some polarisation reaches 1 per μm at 5.28 eV, and at 5.55 eV all of them do, a spread of 0.27 eV. By axis, it is first reached at 5.55 eV along a, 5.28 eV along b and 5.34 eV along c.", "Up to 12 eV, the mean ε₂, smoothed by 0.1 eV, has peaks of 3.3 at 5.9 eV and 2.7 at 7.9 eV.", "Spin–orbit coupling, which is left out, narrows the least direct gap by 0.09 eV, and may move the onsets by as much."]}, "run_times": {"this_property": ["HSE06 single point with band energies (16 atoms, 24 k-points, bands at 4 k-points): 22 s on 16 vCPUs (Intel Xeon).", "r²SCAN single point with independent-particle optics (16 atoms, 80 k-points, 40-point k-mesh for the optics, 121 bands, k·p interpolation between the k-points): 71 s on 4 vCPUs (Intel Xeon).", "r²SCAN single point with independent-particle optics (16 atoms, 80 k-points, 1 k-point for the optics, 29 empty bands): 24 s on 4 vCPUs (Intel Xeon).", "Together these used 12 vCPU-minutes."]}}